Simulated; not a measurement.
{"formula": "Ti3Al", "space_group": "Pm-3n", "property": "relaxed structure and formation energy", "method": {"name": "r²SCAN", "program": "dft", "known_error": "On alloys and other crystals with few anions or none in our tests, it missed measured formation enthalpies by 0.05 eV per atom and volumes by 1.5% on average. Its competing phases and elements may have used one too. Put on one zero, their energies agreed within 0.13 meV per atom in nine of ten, but about one magnetic run in fifty ended in another state."}, "notes": ["A learned potential took the relaxation's first steps, and DFT finished it. No distortion of lower symmetry was looked for, except any that an order of spins or orbitals brings, so the crystal may be unstable against one.", "The hull is built from a list of measured and predicted phases of these elements, in the same method. Most of those were relaxed by a learned potential and then loosely by DFT, which in a few left the potential's cell as it was.", "In our tests the cohesive energies of 22 transition metals missed by 0.4 eV per atom on average, and a compound carries its elements' errors in proportion.", "The states at the Fermi level are averaged over about 0.1 eV.", "The formation energy is relative to ω-Ti (lower in r²SCAN than its usual form) and fcc Al.", "r²SCAN can give a metal moments that are too large, or that the real one lacks, and can choose the wrong order."], "caution": "Some of these results are doubtful; see the notes after them.", "structure": {"cell": {"a": 5.123}, "sites": [["Ti", "6c", 0.25, 0, 0.5], ["Al", "2a", 0, 0, 0]], "relaxed_in": "r²SCAN", "before_relaxation": {"source": "a calculated one from the Alexandria database", "space_group": "Pm-3n", "cell": {"a": 5.11}, "sites": [["Ti", "6c", 0.25, 0, 0.5], ["Al", "2a", 0, 0, 0]]}}, "values": {"formation_energy_eV_per_atom": -0.23, "energy_above_hull_meV_per_atom": 66, "cohesive_energy_eV_per_atom": 4.64, "band_gap_eV": 0.0, "states_at_fermi_level_per_eV_per_atom": 0.88, "unenhanced_sommerfeld_coefficient_mJ_per_K2_per_mol_of_atoms": 2.07, "density_g_per_cm3": 4.21, "volume_Å3_per_atom": 16.8, "magnetic_order": "ferromagnetic", "kind_of_order_is_decided_in_this_method": false, "net_moment_μB_per_formula_unit": 0.72, "dimensions_of_bonding": 3, "is_polar": false, "nearest_neighbours_Å": {"Ti–Ti": 2.56, "Ti–Al": 2.86}, "neighbours": {"Ti": "10 Ti (2 at 2.56 and 8 at 3.14 Å) and 4 Al at 2.86 Å", "Al": "12 Ti at 2.86 Å [icosahedron]"}, "lowest_mixture_of_other_formulas": [{"formula": "Ti2Al", "space_group": "P6_3/mmc", "share_of_atoms": 0.75, "formation_energy_eV_per_atom": -0.34, "structure_is_by_analogy": true}, {"formula": "Ti", "share_of_atoms": 0.25}], "energy_above_that_mixture_meV_per_atom": 25}, "measured": ["Measured on Ti3Al (P63/mmc): band gap 0 eV (metallic, no gap).", "Measured on Ti3Al (α2, D0_19, P63/mmc): density 4.183 g/cm³.", "Measured on Ti3Al (D0_19, P63/mmc): density 4.1 g/cm³.", "Measured on Ti3Al (P63/mmc): density 4.2 g/cm³.", "Measured on Ti3Al (P63/mmc): formation enthalpy -23.5 kcal/mol, or -0.255 eV/atom (298 K).", "Measured on Ti3Al (P63/mmc): formation enthalpy -23.5 kcal/mol (298 K).", "Measured on Ti3Al (P63/mmc): formation enthalpy -100.4 kJ/mol (300 K).", "Measured on Ti3Al (P63/mmc): volume 16.72 Å³/atom (300 K, diffraction)."], "notes_on_the_results": {"notes": ["The crystal lies 66 meV per atom above another structure of this formula, one from the Materials Project in space group P6_3/mmc. That structure has a formation energy of −0.296 eV per atom and 16.6 Å³ per atom, and is listed with 8 atoms in its primitive cell. On its own mesh of k-points, that structure's gap is zero in r²SCAN. The Materials Project or the COD lists a sample in that space group.", "The magnetic order is undecided, since the runs disagree on how the lowest states rank.", "In its magnetic order, a distortion shifts atoms by up to 0.01 Å, which is averaged out in the structure that is given."]}, "run_times": {"relaxation_and_ground_state": ["The learned potential PET-MAD, first guess at the structure, which DFT may not use (8 atoms): 10 s on 4 vCPUs (Intel Xeon).", "r²SCAN single point, 13 runs (8 atoms): from 7 s (500 k-points, light settings) to 25 s (500 k-points, spin-polarised, light settings) on 4 vCPUs (AMD EPYC), summing to 3.3 min.", "r²SCAN single point, 9 runs (spin-polarised): from 12 s (16 atoms, 6×6×6 k-mesh, light settings) to 25 s (16 atoms, 432 k-points) on 16 vCPUs (AMD EPYC), summing to 2.4 min.", "r²SCAN relaxation, 2 runs (8 atoms, 250 k-points, spin-polarised): 16 s (4 steps) and 17 s (5 steps) on 4 vCPUs (AMD EPYC).", "r²SCAN relaxation (16 atoms, 175 k-points, spin-polarised, 5 steps): 24 s on 16 vCPUs (AMD EPYC).", "r²SCAN single point (8 atoms, 500 k-points, spin-polarised, light settings): 4.5 min on 4 vCPUs (AMD EPYC).", "r²SCAN single point with band energies (16 atoms, 432 k-points, bands at 108 k-points, spin-polarised): 61 s on 16 vCPUs (AMD EPYC).", "Together these used 95 vCPU-minutes."]}}